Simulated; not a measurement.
{"formula": "Sr3P2F", "space_group": "C2/c", "property": "core-level binding energy in X-ray photoemission", "of": {"line": "P 2p3/2"}, "method": {"name": "HSE06 without the valence electrons' spin–orbit coupling, with a core electron taken out of one atom in a supercell of 72 atoms, and the valence electrons relaxed (ΔSCF)", "program": "dft", "known_error": "In our tests without moments, this calculation in HSE06 missed 25 measured lines of B to Ti by 0.45 eV on average, mostly on the low side."}, "notes": ["The hole leaves the supercell charged. The DFT code adds 0.29 eV for its periodic images, with the electrons' permittivity of 5.5 to 6.2 that it gives in r²SCAN.", "Counted from the valence band's top, an energy tells as much of that top as of the atom's charge, and a spectrum that is counted from the Fermi level would lie higher.", "The sites of P are numbered as the structure lists them, and a value without a site is the mean over its atoms.", "The energies are the calculation's own, with no measured line to set their scale. In the supercell, the DFT code's search for a lower state of the electrons was off. Satellites, vibrations and surfaces are left out.", "The remaining notes are on the crystal's structure and ground state.", "The gap in r²SCAN+rVV10 is typically 20 to 30% too narrow, by our tests."], "structure": {"cell": {"a": 6.181, "b": 14.346, "c": 14.397, "beta": 100.33}, "sites": [["Sr", "4e", 0, 0.0017, 0.25], ["Sr", "4e", 0, 0.6168, 0.25], ["Sr", "8f", 0.1758, 0.3135, 0.3734], ["Sr", "8f", 0.2411, 0.0862, 0.013], ["P", "8f", 0.1418, 0.192, 0.8146], ["P", "8f", 0.2372, 0.1069, 0.4251], ["F", "8f", 0.2071, 0.4943, 0.3402]], "relaxed_in": "r²SCAN+rVV10", "starting_structure": "a calculated one from the Alexandria database"}, "values": {"binding_energy_from_the_valence_band_top_eV": 126.99, "binding_energy_from_the_valence_band_top_by_site_eV": {"P1": 127.56, "P2": 126.42}, "counted_from": "the valence band's top"}, "ground_state": {"method": "r²SCAN+rVV10", "program": "dft", "energy_above_hull_meV_per_atom": 86, "magnetic_order": "none"}, "notes_on_the_results": {"notes": ["The same calculation in plain r²SCAN gives a mean of 129.07 eV. Part of that difference is the core's own, and alike in all of the element's crystals."]}, "run_times": {"this_property": ["HSE06 single point (24 atoms, 12 k-points): 45 s on 16 vCPUs (Intel Xeon).", "r²SCAN DFPT permittivity and Born charges with their ground state (24 atoms, 30 k-points, further k-points of its own for the field's response): 84 s on 16 vCPUs (Intel Xeon).", "pydefect, image-charge correction: 2 s on 4 vCPUs (AMD EPYC).", "HSE06 ΔSCF core-level binding energy from a ground state and a spin-polarised core-hole run, 2 runs (72 atoms, 4 k-points): 78 to 88 min each on 32 vCPUs (Intel Xeon).", "r²SCAN+rVV10 single point (24 atoms, 12 k-points): 17 s on 4 vCPUs (Intel Xeon).", "r²SCAN single point (24 atoms, 12 k-points): 17 s on 4 vCPUs (Intel Xeon).", "r²SCAN ΔSCF core-level binding energy from a ground state and a spin-polarised core-hole run, 2 runs (72 atoms, 4 k-points): 75 s to 1.8 min each on 16 vCPUs (AMD EPYC).", "Together these used 90 vCPU-hours."]}}